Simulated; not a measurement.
{"formula": "MgScZr2N4", "space_group": "Imma", "property": "vacancy", "of": {"defect": "Sc vacancy", "charge": 0}, "method": {"name": "r²SCAN supercell, relaxed in a fixed cell", "program": "dft", "known_error": "In 25 pure metals the vacancy's energy was 0.3 eV from the measured one on average and up to 1.1 eV off; no alloy or metallic compound was checked, and of magnetic compounds only two oxides, whose O vacancies were 0.3 and 0.9 eV too high."}, "notes": ["It is in a supercell of 96 atoms that repeats every 11.1 Å.", "In the compound the chemical potential of Sc is at most its element's, and wherever it is lower, the vacancy costs less by as much."], "caution": "Some of these results are doubtful; see the notes after them.", "structure": {"cell": {"a": 6.386, "b": 6.409, "c": 9.051}, "sites": [["Mg", "4a", 0, 0, 0], ["Sc", "4c", 0.25, 0.25, 0.25], ["Zr", "4b", 0, 0, 0.5], ["Zr", "4d", 0.25, 0.25, 0.75], ["N", "8h", 0, -0.001, 0.2515], ["N", "8i", 0.2451, 0.25, 0.5014]], "relaxed_in": "r²SCAN", "starting_structure": "a calculated one from the Alexandria database"}, "values": {"formation_energy_with_its_atom_put_in_its_element_eV": 4.45, "the_same_with_no_atom_moved_eV": 6.03, "element_as": "hcp Sc (space group P6_3/mmc, ferromagnetic in r²SCAN, unlike the real metal; the moments lower that metal by about 40 meV per Sc atom)", "change_of_net_moment_muB": 0.0}, "ground_state": {"method": "r²SCAN", "program": "dft", "energy_above_hull_meV_per_atom": 17, "magnetic_order": "none"}, "notes_on_the_results": {"notes": ["The energy with no atom moved is rough, since it adds the gain by relaxing as found on the relaxation's coarser k-points.", "Relaxing moves the nearest atoms: 6 N by 0.13 Å outwards.", "The final run's finer k-points raised the vacancy's energy by 0.11 eV, which is included. A learned potential (PET-OMat) gave DFT its first guess, and found no other low minimum by pushing the atoms around this vacancy."]}, "run_times": {"this_property": ["The learned potential PET-OMat, relaxations of a supercell with a vacancy (95 atoms, 1 defect position): 35 s on 16 vCPUs (Intel Xeon).", "r²SCAN relaxation in a fixed cell, 2 runs (20 k-points, 4 steps): 34 s (96 atoms) and 39 s (95 atoms) on 16 vCPUs (AMD EPYC).", "r²SCAN single point, 5 runs: from 30 s (16 atoms, 810 k-points) to 3.6 min (95 atoms, 135 k-points) on 16 vCPUs (Intel Xeon), summing to 7.9 min.", "r²SCAN single point (16 atoms, 120 k-points): 8 s on 4 vCPUs (AMD EPYC).", "Together these used 2.6 vCPU-hours.", "Its runs, timed or not, include those on the perfect crystal, but not any shared ones behind its element's energy."]}}